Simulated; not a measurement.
{"formula": "C2H5ClCuO4", "space_group": "P2_1/c", "property": "magnetic ground state among collinear orders", "method": {"name": "r²SCAN+rVV10", "program": "dft", "known_error": "On insulators without a U in our tests, it told rightly whether a magnet has a net moment or is an antiferromagnet in 124 of 135, missed measured ordered moments by 0.4 μB on average, and gave an order to 9 of 22 that really have none. Its competing phases and elements may have used any of our builds. Put on one zero, their energies agreed within 0.13 meV per atom in nine of ten, but about one magnetic run in fifty ended in another state."}, "notes": ["The moments are spins alone, and a site's is that within a sphere whose radius is about 0.4 of its atom's shortest bond.", "A label such as O1 counts that element's sites, in the structure's order.", "r²SCAN binds monovalent Cu in oxides too weakly against divalent Cu and the metal, by about 0.1 eV for each Cu atom in our test against measurement. So it makes Cu₂O unstable against CuO and Cu, though the real one is stable. r²SCAN binds monovalent Cu in halides too weakly against divalent Cu and the metal, by 0.3 to 0.5 eV for each Cu atom in our tests against measurement. So it makes the real CuCl, CuBr and CuI unstable, and halides with less Cu too stable.", "Without a U, the gap in r²SCAN+rVV10 of a compound with moments on an open d shell can be several times too narrow."], "caution": "Some of these results are doubtful; see the notes after them.", "values": {"magnetic_order": "ferromagnetic", "kind_of_order_is_decided_in_this_method": false, "net_moment_μB_per_formula_unit": 1.0, "magnetisation_T": 0.09, "site_moments_μB": {"Cu": 0.68, "O1": 0.03, "O3": 0.05, "O4": 0.03, "Cl": 0.06}, "list_of_orders": [{"order": "parallel spins", "energy_meV_per_magnetic_atom": 0}, {"order": "spins opposed in none of the Cu–Cu pairs at 4.23 Å, all at 5.03 Å and none at 5.34 Å", "energy_meV_per_magnetic_atom": 0.1}, {"order": "spins opposed in none of the Cu–Cu pairs at 4.23 Å, none at 5.03 Å and all at 5.34 Å", "energy_meV_per_magnetic_atom": 0.1}, {"order": "spins opposed in none of the Cu–Cu pairs at 4.23 Å, all at 5.03 Å and all at 5.34 Å", "energy_meV_per_magnetic_atom": 0.2}, {"order": "spins opposed in all of the Cu–Cu pairs at 4.23 Å, all at 5.03 Å and none at 5.34 Å", "energy_meV_per_magnetic_atom": 3.1}]}, "structure": {"cell": {"a": 7.591, "b": 9.827, "c": 7.406, "beta": 110.13}, "sites": [["Cu", "4e", 0.2141, 0.1459, 0.3521], ["H", "4e", 0.019, 0.5617, 0.7133], ["H", "4e", 0.0937, 0.5228, 0.1837], ["H", "4e", 0.2923, 0.7017, -0.0135], ["H", "4e", 0.3708, 0.7712, 0.2201], ["H", "4e", 0.3998, 0.1406, 0.8475], ["C", "4e", 0.4123, 0.7083, 0.1205], ["C", "4e", 0.461, 0.5664, 0.1997], ["O", "4e", 0.0343, 0.0015, 0.3204], ["O", "4e", 0.3397, 0.0012, 0.7406], ["O", "4e", 0.3782, 0.0198, 0.2834], ["O", "4e", 0.4314, 0.2317, 0.9158], ["Cl", "4e", 0.056, 0.2177, 0.9852]], "relaxed_in": "r²SCAN+rVV10", "starting_structure": "a measured one from the Crystallography Open Database"}, "ground_state": {"method": "r²SCAN+rVV10", "program": "dft", "energy_above_hull_meV_per_atom": 98}, "notes_on_the_results": {"notes": ["By their coarse meshes of k-points, the list's energies can be several meV off.", "The magnetic order is undecided, since the lowest states are too close to rank with confidence. One of them has opposed spins and no net moment, and the values are for another.", "This is the lowest state found from 15 collinear starts. The list's distances and energies, per Cu, are from rougher runs with fewer k-points, on the structure relaxed from parallel spins. In the rougher runs, an opposed order at +1.7 meV per Cu has a gap in r²SCAN+rVV10 that is 0.08 eV wider than parallel spins'. The list leaves out further states, from +1.7 up."]}}